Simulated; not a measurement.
{"formula": "K2OsBr2Cl4", "space_group": "C2/m", "property": "band gap", "method": {"name": "HSE06, without phonons or spin–orbit coupling", "program": "dft", "known_error": "In our one test on a magnet of a 4d or 5d metal HSE06's gap was about 2 eV wider than the measured one, and in 44 magnetic insulators of 3d metals it missed by 0.7 eV on average."}, "notes": ["Whether the gap is direct is judged in the zone of the magnetic cell, which is 4 times as large as the crystal's primitive cell and folds its bands.", "Spin–orbit coupling, which is left out, may change this gap.", "The remaining notes are on the crystal's structure and ground state.", "The magnetic orders were compared without spin–orbit coupling, which is strong on Os, and can change which is lowest.", "r²SCAN+rVV10 can choose the wrong magnetic order, or give one to a crystal that really has none."], "caution": "The crystal's structure or ground state is in some doubt; see the notes after the results.", "values": {"band_gap_eV": 1.42, "gap_type": "indirect", "least_direct_gap_eV": 1.51, "band_gap_with_spin_orbit_eV": null}, "structure": {"cell": {"a": 9.516, "b": 10.376, "c": 6.798, "beta": 134.23}, "sites": [["K", "4g", 0, 0.2512, 0], ["Os", "2c", 0, 0, 0.5], ["Br", "4h", 0, 0.2415, 0.5], ["Cl", "4i", 0.1931, 0, 0.9738], ["Cl", "4i", 0.2829, 0, 0.586]], "relaxed_in": "r²SCAN+rVV10", "starting_structure": "a calculated one from the Alexandria database"}, "ground_state": {"method": "r²SCAN+rVV10", "program": "dft", "energy_above_hull_meV_per_atom": 2, "band_gap_eV": 0.31, "band_gap_with_spin_orbit_eV": 0.39, "magnetic_order": "antiferromagnetic"}, "notes_on_the_results": {"notes": ["HSE06 with spin–orbit coupling isn't set up here for magnets. The change that the coupling makes in r²SCAN+rVV10 would leave a gap of 1.50 eV, but what it does to this partly filled shell there needn't hold in HSE06.", "The remaining notes are on the crystal's structure and ground state.", "The crystal's relaxation began in space group I4/mmm with 9 atoms in the primitive cell, and didn't keep that symmetry.", "The ground state's band edges weren't searched for again with spin–orbit coupling, so its gap with that may be too wide.", "By the formula's charges, its Os has four 5d electrons, and in an octahedron spin–orbit coupling usually leaves such an ion with no moment (J = 0). So the real crystal may well have no moments on Os, and no order of them. In our tests K₂OsBr₆ and Ba₂YIrO₆ kept their moments even with the coupling, though both are really non-magnetic (Warzanowski et al., doi:10.1103/PhysRevB.108.125120, 2023; and Hammerath et al., arXiv:1707.06027, 2017)."]}, "run_times": {"this_property": ["HSE06 single point with band energies (36 atoms, 6 k-points, bands at 6 k-points, spin-polarised): 2.2 min on 32 vCPUs (Intel Xeon)."]}}